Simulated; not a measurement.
{"material": "amorphous SiO₂/largely crystalline HfO₂ with an oxide layer of 75% In and 25% Ge", "family": "dipole layers between amorphous silica and largely crystalline hafnia", "design": {"dopant": "Ge", "codopant": "In", "share": 75}, "added_cations_1e14_per_cm2": {"Ge": 1.81, "In": 5.44}, "method": "Learned potentials made this structure. NEP89 quenched the two films, and PET-MAD relaxed them, and then, with every mass set to 25 u, melted the middle of the stack at 5000 K, held it at 3200 K for 4.5 ps, cooled it to 1400 K in 9 ps and then to 100 K, and relaxed it. r²SCAN at 500 eV (PAW, Γ point, dipole correction) then relaxed it for up to 12 steps, towards 0.12 eV/Å. Atoms tagged 0 stayed where the potentials put them, and those tagged 2 moved as one body. The undoped stacks' and crystalline oxides' values were calculated beforehand in the DFT code, with the same PAW files. A threshold shift is the vacuum step of a blank, which is the same stack with a layer of HfO₂, less this stack's.", "check_against_measurements": "This method missed its check: for six elements, differences between mean shifts were 0.32 V off, where 0.25 was allowed and predicting no change gives 0.44. That supports a large change's direction, and not its size. The other quantities are unchecked. No measured shift was compared for Ge. No measured shift was compared for In.", "limits": "There is no silicon channel, gate metal or fixed charge, and the layer was put at the interface by hand. The potentials have no explicit long-range electrostatics. PET-MAD's energies favour large dipoles more than r²SCAN's do, so it probably exaggerates differences between layers. The slab's free faces can set its gap. The melt's height is fixed by an assumed volume for each oxide, which the added thickness mostly repeats.", "note": "This is one small glass. Its step scatters from glass to glass by 0.6 to 1.2 V, depending on the layer, so only the mean of many is a prediction. A state's shares are as the DFT code divides it among the atoms, and another division would give other shares.", "zero_of_the_shifts": "The blank only adds HfO₂ to HfO₂, which should shift nothing, yet its vacuum step lies 0.26 ± 0.05 V from that of the stack with no layer, for an unknown cause. So the zero of these shifts is unsure by about that much, and those from the blank were mostly more negative than the measured ones. This layer's mean shift is negative from the blank and positive from the stack with no layer, so the calculation doesn't show which way it moves a threshold.", "threshold_shift_of_all_cells_V": {"mean": -0.143, "standard_error": 0.076, "cells": 127, "mean_from_the_stack_with_no_layer": 0.118}, "r2SCAN": {"vacuum_step_hafnia_less_silica_eV": -1.906, "slab_gap_eV": 2.895, "highest_filled_state_shares": {"O": 0.96, "Si": 0.01, "Hf": 0.01, "In": 0.02, "Ge": 0.0}, "lowest_empty_state_shares": {"O": 0.56, "Si": 0.01, "Hf": 0.05, "In": 0.34, "Ge": 0.05}, "threshold_shift_V": 0.908, "largest_force_left_eV_per_angstrom": 0.382, "dopants": {"Ge": {"effective_coordination_number": 3.92, "oxygen_bond_angstrom": 1.763, "share_of_its_oxygens_on_Si": 0.25, "share_of_its_oxygens_on_Hf": 0.12}, "In": {"effective_coordination_number": 4.3, "oxygen_bond_angstrom": 2.1, "share_of_its_oxygens_on_Si": 0.14, "share_of_its_oxygens_on_Hf": 0.67}}, "Si_O_Si_bridges": 44, "oxygens_on_one_Si": 8, "O_O_bonds": 0}, "structure_from_the_learned_potentials": {"cell_angstrom": [10.5, 10.5, 29.0], "elements": "O O Si Si Si Si O Si O O O Si O O O O O O O O Si Si Si Si O O O O O O O Si O O O O O O Si O Si O O O Si Si Si Si O O Si Si Si O O O Si O O O O O O Si Si Si O O O O O O Hf O O O Hf O Hf O O Hf Hf O Hf O O O O Hf O Hf Hf O O O O O O O O O O O O O O O O Hf O O Hf Hf O Hf O O O O Hf Hf Hf O Hf Hf Hf Hf O O O O O O Hf O O O O Hf Hf O O Hf O O O In In O In O In O O O O O In O O Ge In O Ge", "tags": "010000111110011101010010010000100010011011011011111011111011000100110000112111222221222122211122112221212111111212222112121212211211222112112121111111111111111111111", "positions_angstrom": [[1.488, 1.186, 6.899], [3.77, 0.869, 10.46], [5.208, 3.607, 6.243], [2.001, 6.512, 8.464], [0.108, 1.765, 7.593], [2.524, 10.424, 6.673], [0.129, 3.954, 11.016], [7.913, 1.183, 11.883], [5.482, 4.708, 12.213], [5.327, 9.89, 12.056], [6.81, 2.373, 12.118], [10.142, 4.735, 7.893], [2.964, 9.984, 8.192], [9.643, 9.067, 10.471], [4.844, 9.209, 9.644], [9.438, 3.983, 16.635], [0.076, 7.246, 5.099], [8.84, 8.064, 12.814], [6.92, 10.474, 6.112], [7.857, 0.25, 13.201], [5.449, 0.636, 6.445], [6.545, 5.991, 6.385], [4.578, 5.87, 11.467], [3.738, 6.014, 6.108], [5.057, 3.62, 7.859], [6.531, 3.78, 9.922], [7.717, 6.801, 5.629], [5.443, 2.107, 5.766], [2.614, 6.814, 5.275], [1.752, 9.341, 5.741], [2.196, 7.264, 9.855], [5.653, 4.68, 8.923], [9.348, 0.839, 7.084], [1.266, 7.563, 7.468], [7.183, 8.417, 10.549], [9.539, 5.99, 7.073], [3.376, 6.123, 7.693], [2.937, 9.063, 11.683], [9.362, 4.91, 10.663], [9.103, 8.836, 6.214], [5.66, 8.711, 10.945], [0.186, 1.821, 9.24], [10.342, 3.314, 7.113], [9.373, 1.816, 11.64], [6.714, 3.867, 11.523], [9.23, 7.217, 6.029], [3.795, 10.44, 11.864], [0.995, 6.989, 16.509], [2.517, 0.193, 16.285], [9.077, 4.509, 9.108], [0.153, 2.333, 10.806], [4.172, 0.146, 9.07], [2.29, 7.591, 11.439], [8.146, 4.606, 11.712], [9.644, 6.476, 10.737], [0.851, 7.739, 12.121], [9.821, 7.853, 11.59], [7.96, 9.428, 8.309], [1.466, 1.801, 11.561], [7.65, 0.426, 10.471], [6.523, 4.466, 5.817], [3.907, 4.44, 5.68], [3.986, 0.092, 5.926], [8.176, 9.497, 9.905], [1.427, 7.761, 5.851], [8.323, 10.082, 6.882], [4.55, 5.376, 9.91], [3.083, 6.254, 12.018], [5.176, 6.732, 5.918], [1.083, 5.178, 8.504], [6.45, 5.825, 8.035], [5.37, 0.556, 8.065], [7.692, 1.446, 19.694], [3.299, 3.291, 16.492], [7.578, 4.19, 22.078], [2.143, 8.115, 16.699], [2.595, 9.475, 18.051], [0.588, 4.948, 18.707], [7.579, 7.971, 23.457], [0.584, 6.724, 21.876], [4.079, 4.196, 22.088], [5.829, 5.306, 22.362], [4.077, 7.974, 23.463], [7.496, 6.111, 14.576], [5.829, 0.062, 22.37], [0.579, 4.195, 22.088], [9.328, 1.425, 23.85], [9.479, 2.618, 19.76], [2.328, 1.43, 23.857], [4.078, 2.726, 23.481], [5.829, 1.427, 23.848], [0.544, 6.702, 19.727], [7.75, 6.901, 19.817], [2.265, 2.747, 19.909], [2.329, 9.122, 23.894], [2.328, 3.874, 23.901], [2.38, 0.194, 20.087], [5.81, 5.895, 20.105], [9.325, 3.87, 23.899], [0.581, 9.449, 22.078], [4.071, 1.476, 21.894], [3.976, 5.606, 18.206], [2.327, 6.679, 23.841], [7.762, 0.37, 17.993], [7.577, 1.472, 21.892], [0.97, 2.492, 17.85], [9.255, 5.52, 20.284], [9.47, 8.049, 19.945], [7.701, 5.65, 18.263], [5.83, 4.643, 18.361], [6.016, 4.883, 16.342], [4.067, 6.725, 21.877], [9.225, 9.353, 18.352], [0.58, 7.972, 23.462], [5.831, 9.118, 23.889], [2.329, 0.068, 22.375], [7.579, 9.445, 22.071], [2.088, 8.002, 19.513], [5.752, 0.282, 15.799], [4.077, 9.449, 22.078], [7.624, 0.46, 15.121], [0.578, 2.725, 23.482], [4.015, 1.519, 19.817], [9.33, 6.675, 23.829], [0.668, 1.46, 19.636], [9.329, 5.306, 22.361], [2.328, 5.312, 22.366], [3.845, 6.897, 19.727], [5.864, 0.643, 20.263], [5.832, 3.872, 23.9], [0.628, 1.573, 14.268], [9.328, 0.151, 20.127], [5.827, 6.678, 23.828], [0.58, 1.477, 21.895], [7.578, 2.723, 23.478], [2.381, 5.542, 20.253], [7.342, 8.449, 18.666], [9.327, 9.115, 23.887], [7.758, 2.323, 15.123], [9.201, 4.201, 18.529], [9.33, 0.062, 22.371], [3.333, 0.809, 13.16], [7.577, 6.718, 21.874], [2.413, 4.1, 18.317], [0.524, 10.405, 18.097], [5.304, 7.286, 11.59], [4.253, 0.44, 18.105], [7.935, 4.28, 15.389], [8.851, 7.807, 14.796], [4.397, 6.318, 14.636], [3.045, 4.842, 15.041], [7.208, 3.173, 18.765], [0.783, 1.272, 16.239], [0.148, 6.977, 15.158], [8.908, 9.583, 16.019], [4.385, 8.445, 18.548], [10.44, 7.398, 17.762], [6.425, 8.031, 15.995], [4.124, 1.451, 16.2], [1.776, 5.516, 16.564], [4.52, 3.194, 18.886], [5.917, 6.478, 15.412], [5.917, 9.47, 17.547], [2.703, 3.511, 13.572], [1.977, 1.989, 13.221]]}, "structure_after_r2SCAN": {"cell_angstrom": [10.5, 10.5, 29.0], "elements": "O O Si Si Si Si O Si O O O Si O O O O O O O O Si Si Si Si O O O O O O O Si O O O O O O Si O Si O O O Si Si Si Si O O Si Si Si O O O Si O O O O O O Si Si Si O O O O O O Hf O O O Hf O Hf O O Hf Hf O Hf O O O O Hf O Hf Hf O O O O O O O O O O O O O O O O Hf O O Hf Hf O Hf O O O O Hf Hf Hf O Hf Hf Hf Hf O O O O O O Hf O O O O Hf Hf O O Hf O O O In In O In O In O O O O O In O O Ge In O Ge", "tags": "010000111110011101010010010000100010011011011011111011111011000100110000112111222221222122211122112221212111111212222112121212211211222112112121111111111111111111111", "positions_angstrom": [[1.488, 1.186, 6.899], [3.833, 0.86, 10.478], [5.208, 3.607, 6.243], [2.001, 6.512, 8.464], [0.108, 1.765, 7.593], [2.524, 10.424, 6.673], [0.216, 3.987, 10.993], [8.0, 1.213, 11.763], [5.514, 4.67, 12.18], [5.401, 9.841, 12.05], [6.886, 2.366, 12.126], [10.142, 4.735, 7.893], [2.964, 9.984, 8.192], [9.67, 9.104, 10.513], [4.861, 9.197, 9.636], [10.037, 3.338, 16.346], [0.076, 7.246, 5.099], [8.959, 8.058, 12.929], [6.92, 10.474, 6.112], [8.024, 0.115, 12.915], [5.449, 0.636, 6.445], [6.545, 5.991, 6.385], [4.617, 5.853, 11.45], [3.738, 6.014, 6.108], [5.057, 3.62, 7.859], [6.54, 3.757, 9.897], [7.717, 6.801, 5.629], [5.443, 2.107, 5.766], [2.614, 6.814, 5.275], [1.752, 9.341, 5.741], [2.206, 7.239, 9.87], [5.653, 4.68, 8.923], [9.348, 0.839, 7.084], [1.266, 7.563, 7.468], [7.251, 8.476, 10.57], [9.539, 5.99, 7.073], [3.376, 6.123, 7.693], [2.986, 9.056, 11.686], [9.425, 4.925, 10.659], [9.103, 8.836, 6.214], [5.709, 8.689, 10.912], [0.211, 1.832, 9.23], [10.342, 3.314, 7.113], [9.434, 1.916, 11.625], [6.759, 3.851, 11.487], [9.23, 7.217, 6.029], [3.885, 10.4, 11.849], [1.51, 6.298, 16.241], [2.909, -0.539, 15.947], [9.096, 4.528, 9.118], [0.235, 2.364, 10.782], [4.172, 0.146, 9.07], [2.33, 7.586, 11.447], [8.187, 4.584, 11.652], [9.666, 6.499, 10.772], [0.894, 7.763, 12.13], [9.859, 7.88, 11.612], [7.96, 9.428, 8.309], [1.524, 1.747, 11.508], [7.74, 0.532, 10.318], [6.523, 4.466, 5.817], [3.907, 4.44, 5.68], [3.986, 0.092, 5.926], [8.226, 9.544, 9.887], [1.427, 7.761, 5.851], [8.323, 10.082, 6.882], [4.542, 5.354, 9.905], [3.156, 6.282, 12.046], [5.176, 6.732, 5.918], [1.083, 5.178, 8.504], [6.45, 5.825, 8.035], [5.37, 0.556, 8.065], [8.267, 0.79, 19.423], [3.923, 2.634, 16.069], [8.171, 3.512, 21.78], [2.667, 7.416, 16.384], [3.153, 8.767, 17.72], [1.175, 4.185, 18.449], [8.172, 7.293, 23.159], [1.176, 6.046, 21.577], [4.671, 3.518, 21.789], [6.422, 4.628, 22.063], [4.67, 7.296, 23.164], [8.118, 5.422, 14.268], [6.422, -0.616, 22.071], [1.171, 3.517, 21.789], [9.921, 0.747, 23.551], [10.082, 1.899, 19.385], [2.92, 0.752, 23.559], [4.671, 2.048, 23.183], [6.422, 0.749, 23.549], [1.146, 5.97, 19.434], [8.318, 6.192, 19.522], [2.856, 2.069, 19.595], [2.922, 8.444, 23.596], [2.921, 3.196, 23.602], [2.985, -0.489, 19.816], [6.385, 5.192, 19.799], [9.918, 3.192, 23.601], [1.174, 8.771, 21.779], [4.664, 0.799, 21.596], [4.543, 4.901, 17.888], [2.92, 6.002, 23.542], [8.303, -0.334, 17.772], [8.17, 0.794, 21.594], [1.632, 1.661, 17.48], [9.832, 4.822, 19.983], [10.049, 7.339, 19.707], [8.266, 4.977, 17.949], [6.385, 3.942, 18.043], [6.617, 4.253, 16.032], [4.659, 6.047, 21.578], [9.796, 8.681, 18.214], [1.173, 7.294, 23.164], [6.423, 8.44, 23.591], [2.921, -0.61, 22.076], [8.171, 8.767, 21.772], [2.668, 7.294, 19.172], [6.256, -0.453, 15.493], [4.67, 8.771, 21.779], [8.115, -0.163, 14.814], [1.171, 2.047, 23.183], [4.597, 0.822, 19.487], [9.922, 5.997, 23.531], [1.294, 0.784, 19.327], [9.921, 4.628, 22.063], [2.921, 4.634, 22.068], [4.422, 6.188, 19.403], [6.433, -0.054, 19.951], [6.424, 3.194, 23.602], [0.819, 1.246, 14.188], [9.89, -0.533, 19.876], [6.42, 6.0, 23.529], [1.173, 0.799, 21.596], [8.171, 2.045, 23.179], [2.96, 4.888, 19.984], [7.905, 7.772, 18.43], [9.92, 8.437, 23.589], [8.134, 1.647, 15.186], [9.759, 3.528, 18.224], [9.923, -0.616, 22.072], [3.496, 0.783, 13.166], [8.17, 6.041, 21.575], [2.964, 3.314, 17.896], [1.115, 9.633, 17.923], [5.399, 7.241, 11.525], [4.738, -0.226, 17.732], [8.559, 3.578, 15.055], [9.353, 7.239, 14.739], [5.0, 5.952, 14.614], [3.725, 4.367, 14.84], [7.774, 2.519, 18.543], [1.031, 0.3, 15.952], [0.615, 6.335, 14.912], [9.737, 9.263, 15.726], [4.973, 7.754, 18.22], [10.974, 6.674, 17.51], [7.321, 7.398, 15.746], [4.512, 0.688, 15.708], [2.31, 4.852, 16.314], [5.072, 2.477, 18.507], [6.619, 5.869, 15.168], [6.5, 8.869, 17.311], [2.692, 3.485, 13.37], [2.062, 1.906, 13.17]]}, "run_times": ["melt and quench of 2 cells with the learned potential PET-MAD, 64 runs (165 atoms): 2,403 to 6,592 s each on 4 vCPUs (AMD EPYC, Intel Xeon).", "r²SCAN relaxation, 128 runs (165 atoms): 144 to 1,420 s each on 16 vCPUs (AMD EPYC, Intel Xeon).", "HSE06 single point, 4 runs (165 atoms): 436 to 690 s each on 16 vCPUs (AMD EPYC, Intel Xeon)."]}